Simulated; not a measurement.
{"formula": "MnI2", "space_group": "P-3m1", "property": "relaxed structure and ground state", "method": {"name": "rev-vdW-DF2", "program": "VASP 6.6.1", "in_general": "The crystal is relaxed with density functional theory in VASP, a plane-wave PAW code, using rev-vdW-DF2, a nonlocal van der Waals functional, with spin. DFT starts from a learned potential's guess (PET-MAD or PET-OMat) where that lies near the starting structure, and from the starting structure too where the guess goes far. A few collinear magnetic orders are tried wherever a moment survives, and the relaxation keeps the starting symmetry unless such an order lowers it. All this is at 0 K, for perfectly ordered crystals, without zero-point energy, spin–orbit coupling or a Hubbard U. VASP gives the energies, forces and stresses, and our own optimiser moves the atoms and the cell, with the stress corrected for the finite cutoff.", "caveats": ["Spin–orbit coupling, which is left out, may narrow this gap. In our tests on 207 iodides, pooled over methods from PBE and r²SCAN to hybrids and G₀W₀, it took 0.2 eV off the gap in the median, and up to 0.5.", "This functional's exchange is a GGA's, which makes a magnetic insulator's gap far too narrow, or closes it. In our test rev-vdW-DF2 gave NiCl₂ 1.0 eV, where HSE06 gave 4.2."]}, "notes": ["This functional's exchange is a GGA's, which makes a magnetic insulator's gap far too narrow, or closes it. In our test rev-vdW-DF2 gave NiCl₂ 1.0 eV, where HSE06 gave 4.2."], "caution": "Some of these results are doubtful; see the notes after them.", "values": {"volume_Å3_per_atom": 32.82, "density_g_per_cm3": 5.21, "formation_energy_eV_per_atom": -0.414, "band_gap_eV": 1.39, "least_direct_gap_eV": 1.43, "magnetic_order": "antiferromagnetic", "net_spin_moment_μB_per_formula_unit": 0.0, "largest_atomic_spin_moment_μB": 4.38}, "structure": {"cell": {"a": 4.1, "c": 6.762}, "sites": [["Mn", "1a", 0, 0, 0], ["I", "2d", "1/3", "2/3", 0.2444]], "relaxed_in": "rev-vdW-DF2", "starting_structure": "a calculated one from the Materials Project", "before_relaxation": {"space_group": "P-3m1", "cell": {"a": 4.169, "c": 7.146}, "sites": [["Mn", "1a", 0, 0, 0], ["I", "2d", "1/3", "2/3", 0.2309]]}}, "measured": ["Measured at an unlisted temperature: a = 4.160 Å and c = 6.820 Å (Wyckoff, Crystal Structures, volume 1, 1963; COD 9009110). The relaxed volume is 3.7% smaller. Only the cell is compared, since that entry's coordinates are uncertain."], "notes_on_the_results": {"notes": ["Relaxed MnI₂: space group P-3m1, 3 atoms in the primitive cell, 32.82 Å³ per atom, 5.21 g/cm³", "Neighbours: Mn has 6 I at 2.89 Å [MnI₆ octahedron]. I has 3 Mn at 2.89 Å.", "The strongest bonds, judged by their lengths, form layers, and the shortest contact between those is I–I at 4.19 Å.", "Formation energy: −0.414 eV per atom, from antiferromagnetic γ-Mn (space group I4/mmm, not its usual form) and solid I₂ (space group Cmce).", "Magnetism: antiferromagnetic, with no net moment. Spins are opposed in 2/3 of the Mn–Mn pairs at 4.10 Å. The spins form (110) layers 2.1 Å apart, two up and two down. The moments within atomic spheres, whose radii are about 0.4 of each atom's shortest bond and so grow with it, are Mn ±4.38 μB.", "This is the lowest state found from six collinear starts. On the structure relaxed from parallel spins, rougher runs with fewer k-points give the states these energies in meV per Mn, by the share of Mn–Mn pairs that are opposed: this order (2/3 at 4.11 Å, none at 6.79 Å and 1/3 at 7.13 Å), −21; 2/3 at 4.11 Å, all at 6.79 Å and 1/3 at 7.13 Å, −21; 2/3 at 4.11 Å, none at 6.79 Å and 2/3 at 7.13 Å, −19.8; 2/3 at 4.11 Å, all at 6.79 Å and 2/3 at 7.13 Å, −18.4; parallel, 0. With each relaxed and with the full k-points, this state lies 22 meV per Mn below parallel spins. The list leaves out further states, from −6.0 up.", "By our own fit to the orders' energies, the Mn–Mn pairs at 4.11 Å favour opposed spins, yet this order has 1/3 of them parallel. So a non-collinear order, which this search leaves out, is likely to be lower.", "This order strains the crystal by up to 0.3% and shifts atoms by up to 0.02 Å, which is averaged out in the structure above.", "Band gap (rev-vdW-DF2): 1.39 eV, indirect. The least direct gap is 1.43 eV. That is in the zone of the magnetic cell, which is 4 times as large as the crystal's primitive cell and folds its bands. Spin–orbit coupling, which is left out, may narrow this gap. In our tests on 207 iodides, pooled over methods from PBE and r²SCAN to hybrids and G₀W₀, it took 0.2 eV off the gap in the median, and up to 0.5."]}, "run_times": {"this_calculation": ["VASP, rev-vdW-DF2 single point, 10 runs (spin-polarised, light settings): from 19 s (3 atoms, 75 k-points) to 87 s (12 atoms, 48 k-points) on 16 vCPUs, summing to 6.3 min.", "The learned potential PET-OMat, finite-difference Hessian to precondition DFT's relaxation, 8 runs: from 7 s (3 atoms) to 9 s (6 atoms) on 4 vCPUs (Intel Xeon), summing to 64 s.", "VASP, rev-vdW-DF2 relaxation, 8 runs (spin-polarised): from 61 s (3 atoms, 75 k-points, 3 steps) to 9.5 min (12 atoms, 16 k-points, 4 steps) on 16 vCPUs, summing to 37 min.", "VASP, rev-vdW-DF2 single point with band energies (12 atoms, 72 k-points, bands at 255 k-points, spin-polarised): 32 min on 16 vCPUs (AMD EPYC).", "Together these used 20 vCPU-hours."]}}